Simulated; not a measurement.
{"formula": "CdIn2Br4", "space_group": "Pbam", "property": "orbital make-up of the electronic states", "method": {"name": "r²SCAN+rVV10, with Löwdin's projections of the states", "program": "our DFT code", "known_error": "In our tests on 61 crystals, our DFT code and VASP agreed within 0.05 eV on a centre and 1 point on a share nine times in ten, but another choice of orbitals often changes a share by 10 to 60% of itself, and typically moves a centre by 0.1 eV, or by 0.3 for an early metal's d and 0.7 for a metal's p."}, "notes": ["Our DFT code projects the states on free atoms' orbitals, made orthogonal by Löwdin's method, and our own script averages over energy, so counts and shares are approximate.", "A shell's centre is the mean energy of the middle 80% of its filled states, over all its element's atoms, and its marks are the means around their 10% and 90% points. Its count includes its share of the bonds, so a formally empty shell has one too.", "In our tests against measurement (in arXiv:1505.05245 and arXiv:2007.11150), r²SCAN put the d states of Zn and Cd 1.6 to 3.2 eV too high.", "Energies are from the valence-band top, and states are counted down to −17 eV. A shell may have gaps between its marks, so its centre is a mean and needn't be a level. Weight in a distant band can pull a mark far out, and the centre too.", "The shares of the highest filled and the lowest empty state are means over any states that are degenerate with them. Those within 0.3 eV can differ, since a flatter band nearby can outweigh that state.", "The rest of the states lies in shells that aren't named, such as most elements' outer s, or in no orbital, as between the atoms. Most metals' empty p shells aren't projected on, so their neighbours' counts and shares take in part of that weight.", "These states are calculated without spin–orbit coupling, which would split Br 4p and In 5p.", "The remaining notes are on the crystal's structure and ground state.", "The gap of a halide in r²SCAN+rVV10 is typically 25 to 35% too narrow, by our tests."], "structure": {"cell": {"a": 8.886, "b": 12.197, "c": 4.123}, "sites": [["Cd", "2a", 0, 0, 0], ["In", "4h", 0.0846, 0.3249, 0.5], ["Br", "4g", 0.1409, 0.801, 0], ["Br", "4h", 0.1871, 0.0761, 0.5]], "relaxed_in": "r²SCAN+rVV10", "starting_structure": "a calculated one from the Alexandria database"}, "values": {"filled_shells": {"Cd 4d": {"electrons_per_atom": 10.0, "centre_eV": -8.17, "lower_mark_eV": -8.3, "upper_mark_eV": -8.1}, "In 5s": {"electrons_per_atom": 1.9, "centre_eV": -2.57, "lower_mark_eV": -4.9, "upper_mark_eV": -0.4}, "In 5p": {"electrons_per_atom": 0.9, "centre_eV": null, "lower_mark_eV": null, "upper_mark_eV": -1.1}, "Br 4p": {"electrons_per_atom": 5.5, "centre_eV": -2.62, "lower_mark_eV": -4.5, "upper_mark_eV": -1.2}}, "shares_within_0.3_eV_of_the_valence_band_top_percent": {"In 5s": 47, "Br 4p": 45, "In 5p": 7, "the rest": 1}, "shares_within_0.3_eV_of_the_conduction_band_bottom_percent": {"In 5p": 81, "Br 4p": 8, "In 5s": 1, "the rest": 11}, "shares_of_the_highest_filled_state_percent": {"Br 4p": 48, "In 5s": 47, "In 5p": 4, "the rest": 1}, "shares_of_the_lowest_empty_state_percent": {"In 5p": 81, "Br 4p": 9, "the rest": 10}}, "ground_state": {"method": "r²SCAN+rVV10", "program": "our DFT code", "energy_above_hull_meV_per_atom": 21, "magnetic_order": "none"}, "notes_on_the_results": {"notes": ["Part of In 5p lies far down, among the s bands, which pull its lower mark down to −15.0 eV, and can pull its centre too, which comes out at −4.60 eV, so neither is given as a value."]}, "run_times": {"this_property": ["Our DFT code, r²SCAN+rVV10 single point with density of states (14 atoms, 54 k-points, 490-point k-mesh for the density of states): 39 s on 16 vCPUs (Intel Xeon)."]}}